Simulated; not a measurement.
{"formula": "GaCrO3", "space_group": "C2/c", "property": "electric field gradients and quadrupole couplings", "method": {"name": "r²SCAN+U (U = 1 eV on Cr)", "program": "dft", "known_error": "In our tests on 74 crystals, none a known magnet or with a U, 83 quadrupole couplings lay typically 10% from the measured ones, but small ones can be far off, and in four salts with nearly degenerate d orbitals Fe's Mössbauer splittings were mostly 1.6 to 3 times too large."}, "notes": ["The gradients are for atoms at rest. Vzz is the tensor's principal value of largest size. A coupling is the size of eQVzz/h, for the isotope's tabulated quadrupole moment Q (Stone, IAEA, INDC(NDS)-0833, 2021). A site's number counts its element's sites in the structure's order.", "The gradients are those of the magnetic state, whose order, uneven filling of the orbitals or slight distortion can give a site a gradient or an asymmetry that the structure's symmetry forbids. Where it makes a site's atoms differ, the largest is given. An NQR line leaves out the hyperfine field of that order, which would split it.", "The remaining notes are on the crystal's structure and ground state.", "In our tests on oxides, the gap in r²SCAN with a U missed measured ones by 0.5 eV on average, and was about as often too wide as too narrow.", "r²SCAN+U can choose the wrong magnetic order, or give one to a crystal that really has none."], "values": {"sites": {"Ga": {"Vzz_1e21_V_per_m2": -4.1, "asymmetry": 0.61, "Vzz_axis": "towards a neighbouring O", "isotope": "69Ga", "quadrupole_coupling_size_MHz": 17.0, "highest_NQR_line_MHz": 9.0}, "Cr1": {"Vzz_1e21_V_per_m2": 2.85, "asymmetry": 0.24, "isotope": "53Cr", "quadrupole_coupling_size_MHz": 10.3, "highest_NQR_line_MHz": 5.22}, "Cr2": {"Vzz_1e21_V_per_m2": -2.66, "asymmetry": 0.25, "isotope": "53Cr", "quadrupole_coupling_size_MHz": 9.64, "highest_NQR_line_MHz": 4.87}, "O1": {"Vzz_1e21_V_per_m2": 4.1, "asymmetry": 0.01, "isotope": "17O", "quadrupole_coupling_size_MHz": 2.54, "highest_NQR_line_MHz": 0.761}, "O2": {"Vzz_1e21_V_per_m2": -7.78, "asymmetry": 0.72, "isotope": "17O", "quadrupole_coupling_size_MHz": 4.81, "highest_NQR_line_MHz": 1.33}, "O3": {"Vzz_1e21_V_per_m2": -9.71, "asymmetry": 0.16, "isotope": "17O", "quadrupole_coupling_size_MHz": 6.01, "highest_NQR_line_MHz": 1.79}}}, "structure": {"cell": {"a": 9.476, "b": 8.717, "c": 5.172, "beta": 99.17}, "sites": [["Ga", "8f", 0.1884, 0.0956, 0.3023], ["Cr", "4e", 0, 0.4114, 0.25], ["Cr", "4e", 0, 0.765, 0.25], ["O", "8f", 0.1108, 0.4103, 0.6178], ["O", "8f", 0.1105, 0.2561, 0.1052], ["O", "8f", 0.1315, 0.0841, 0.6268]], "relaxed_in": "r²SCAN+U (U = 1 eV on Cr)", "starting_structure": "a calculated one from the Alexandria database"}, "ground_state": {"method": "r²SCAN+U", "program": "dft", "energy_above_hull_meV_per_atom": 1, "magnetic_order": "antiferromagnetic"}, "notes_on_the_results": {"notes": ["By Löwdin's projections, Ga's p orbital along the axis of Vzz holds 0.44 electrons, and the two across it 0.42 each on average. These counts move charge from anions to cations, so they compare only between sites with like neighbours, and to about 0.03 electron. In our tests an imbalance of under 0.2 electron followed the gradient poorly."]}, "run_times": {"this_property": ["r²SCAN+U single point with electric field gradients (20 atoms, 196 k-points, spin-polarised): 35 s on 16 vCPUs (AMD EPYC).", "r²SCAN+U single point (20 atoms, 196 k-points, spin-polarised): 51 s on 16 vCPUs (AMD EPYC).", "Together these used 23 vCPU-minutes."]}}